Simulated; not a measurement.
{"formula": "C28H20N2", "space_group": "P-1", "property": "electric field gradients and quadrupole couplings", "method": {"name": "r²SCAN+rVV10", "program": "dft", "known_error": "In our tests on 74 crystals, 83 quadrupole couplings of various elements lay typically 10% from the measured ones, and within 25% four times in five, though small ones can be far off."}, "notes": ["The gradients are for atoms at rest. Vzz is the tensor's principal value of largest size. A coupling is the size of eQVzz/h, for the isotope's tabulated quadrupole moment Q (Stone, IAEA, INDC(NDS)-0833, 2021). A site's number counts its element's sites in the structure's order.", "Our tests had no ²H, and no ¹⁴N in a molecule. Where water or a CH₃, NH₃ or NH₄ group turns, a measured coupling is an average, and can be far smaller."], "caution": "The crystal's structure or ground state is in some doubt; see the notes after the results.", "values": {"sites": {"C1": {"Vzz_1e21_V_per_m2": 3.36, "asymmetry": 0.12}, "C2": {"Vzz_1e21_V_per_m2": 2.56, "asymmetry": 0.13}, "C3": {"Vzz_1e21_V_per_m2": 2.69, "asymmetry": 0.38}, "C4": {"Vzz_1e21_V_per_m2": 2.63, "asymmetry": 0.15}, "C5": {"Vzz_1e21_V_per_m2": 2.31, "asymmetry": 0.33}, "C6": {"Vzz_1e21_V_per_m2": 3.28, "asymmetry": 0.14}, "C7": {"Vzz_1e21_V_per_m2": 2.94, "asymmetry": 0.35}, "C8": {"Vzz_1e21_V_per_m2": 2.58, "asymmetry": 0.48}, "C9": {"Vzz_1e21_V_per_m2": 2.73, "asymmetry": 0.45}, "C10": {"Vzz_1e21_V_per_m2": 2.74, "asymmetry": 0.2}, "C11": {"Vzz_1e21_V_per_m2": 3.0, "asymmetry": 0.53}, "C12": {"Vzz_1e21_V_per_m2": 3.39, "asymmetry": 0.27}, "C13": {"Vzz_1e21_V_per_m2": 3.02, "asymmetry": 0.51}, "C14": {"Vzz_1e21_V_per_m2": 2.77, "asymmetry": 0.12}, "H1": {"Vzz_1e21_V_per_m2": 2.84, "asymmetry": 0.06, "isotope": "2H", "quadrupole_coupling_size_MHz": 0.196, "highest_NQR_line_MHz": 0.15}, "H2": {"Vzz_1e21_V_per_m2": 2.82, "asymmetry": 0.08, "isotope": "2H", "quadrupole_coupling_size_MHz": 0.195, "highest_NQR_line_MHz": 0.15}, "H3": {"Vzz_1e21_V_per_m2": 2.89, "asymmetry": 0.08, "isotope": "2H", "quadrupole_coupling_size_MHz": 0.199, "highest_NQR_line_MHz": 0.154}, "H4": {"Vzz_1e21_V_per_m2": 2.88, "asymmetry": 0.08, "isotope": "2H", "quadrupole_coupling_size_MHz": 0.199, "highest_NQR_line_MHz": 0.153}, "H5": {"Vzz_1e21_V_per_m2": 2.81, "asymmetry": 0.07, "isotope": "2H", "quadrupole_coupling_size_MHz": 0.194, "highest_NQR_line_MHz": 0.149}, "H6": {"Vzz_1e21_V_per_m2": 2.86, "asymmetry": 0.05, "isotope": "2H", "quadrupole_coupling_size_MHz": 0.197, "highest_NQR_line_MHz": 0.151}, "H7": {"Vzz_1e21_V_per_m2": 2.93, "asymmetry": 0.06, "isotope": "2H", "quadrupole_coupling_size_MHz": 0.202, "highest_NQR_line_MHz": 0.155}, "H8": {"Vzz_1e21_V_per_m2": 2.79, "asymmetry": 0.07, "isotope": "2H", "quadrupole_coupling_size_MHz": 0.193, "highest_NQR_line_MHz": 0.148}, "H9": {"Vzz_1e21_V_per_m2": 2.88, "asymmetry": 0.07, "isotope": "2H", "quadrupole_coupling_size_MHz": 0.199, "highest_NQR_line_MHz": 0.153}, "H10": {"Vzz_1e21_V_per_m2": 2.82, "asymmetry": 0.08, "isotope": "2H", "quadrupole_coupling_size_MHz": 0.195, "highest_NQR_line_MHz": 0.15}, "N": {"Vzz_1e21_V_per_m2": -9.69, "asymmetry": 0.32, "Vzz_axis": "at 58° to its shortest bond (to C)", "isotope": "14N", "quadrupole_coupling_size_MHz": 4.79, "highest_NQR_line_MHz": 3.97}}}, "structure": {"cell": {"a": 6.746, "b": 8.821, "c": 9.249, "alpha": 67.18, "beta": 68.7, "gamma": 75.74}, "sites": [["C", "2i", 0.0302, 0.0559, 0.263], ["C", "2i", 0.0402, 0.6671, 0.9246], ["C", "2i", 0.0688, 0.838, 0.8509], ["C", "2i", 0.0957, 0.394, 0.1245], ["C", "2i", 0.1335, 0.562, 0.0494], ["C", "2i", 0.169, 0.1146, 0.3074], ["C", "2i", 0.1994, 0.2782, 0.2406], ["C", "2i", 0.2432, 0.6176, 0.2519], ["C", "2i", 0.2679, 0.6303, 0.0968], ["C", "2i", 0.3222, 0.6685, 0.4681], ["C", "2i", 0.3096, 0.2063, 0.7382], ["C", "2i", 0.3768, 0.6808, 0.3033], ["C", "2i", 0.4564, 0.7195, 0.5193], ["C", "2i", 0.4344, 0.2505, 0.8023], ["H", "2i", 0.0011, 0.9272, 0.3199], ["H", "2i", 0.112, 0.5552, 0.3507], ["H", "2i", 0.1711, 0.8848, 0.887], ["H", "2i", 0.1782, 0.6166, 0.5567], ["H", "2i", 0.1587, 0.1592, 0.8184], ["H", "2i", 0.251, 0.0306, 0.3953], ["H", "2i", 0.3048, 0.3209, 0.277], ["H", "2i", 0.3918, 0.7006, -0.0028], ["H", "2i", 0.3811, 0.235, 0.932], ["H", "2i", 0.414, 0.7092, 0.6475], ["N", "2i", 0.3595, 0.2206, 0.5798]], "relaxed_in": "r²SCAN+rVV10", "starting_structure": "a measured one from the Crystallography Open Database"}, "ground_state": {"method": "r²SCAN+rVV10", "program": "dft", "energy_above_hull_meV_per_atom": 199, "magnetic_order": "none"}, "notes_on_the_results": {"notes": ["By Löwdin's projections, N's p orbital along the axis of Vzz holds 1.62 electrons, and the two across it 1.14 each on average. These counts move charge from anions to cations, so they compare only between sites with like neighbours, and to about 0.03 electron. In our tests such counts followed large changes of a gradient, but not always those of about 10%.", "The remaining notes are on the crystal's structure and ground state.", "Its volume ends 7% smaller than in the measured structure from which it began. The calculation leaves out thermal and zero-point expansion.", "In our tests on crystals of molecules, so narrow a gap in r²SCAN+rVV10 was typically 25 to 40% narrower than HSE06's, which may itself be too narrow."]}, "run_times": {"this_property": ["r²SCAN+rVV10 single point with electric field gradients (50 atoms, 96 k-points): 23 s on 16 vCPUs (AMD EPYC).", "r²SCAN+rVV10 single point (50 atoms, 96 k-points): 26 s on 16 vCPUs (AMD EPYC).", "Together these used 13 vCPU-minutes."]}}